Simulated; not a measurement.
{"formula": "C16H20N10O8Zn", "space_group": "P-1", "property": "band gap", "method": {"name": "HSE06, without phonons or spin–orbit coupling, but for the values that name the coupling", "program": "dft"}, "notes": ["Coordinates of k are in the reciprocal axes of the conventional cell."], "values": {"band_gap_eV": 4.51, "gap_type": "indirect", "valence_top_at": "zone-boundary point k = (0.5, 0.5, 0.5)", "conduction_bottom_at": "zone-boundary point k = (0, 0.5, 0.5)", "least_direct_gap_eV": 4.55, "least_direct_gap_at": "zone-boundary point k = (0.5, 0, 0.5)", "band_gap_with_spin_orbit_eV": 4.51}, "structure": {"cell": {"a": 6.883, "b": 9.172, "c": 10.194, "alpha": 66.81, "beta": 76.25, "gamma": 81.66}, "sites": [["Zn", "1a", 0, 0, 0], ["C", "2i", 0.1013, 0.8079, 0.8007], ["C", "2i", 0.1643, 0.0715, 0.6736], ["C", "2i", 0.1655, 0.7733, 0.6759], ["C", "2i", 0.1815, 0.664, 0.1529], ["C", "2i", 0.232, 0.0476, 0.543], ["C", "2i", 0.2331, 0.8943, 0.545], ["C", "2i", 0.2966, 0.1809, 0.4088], ["C", "2i", 0.3786, 0.5752, 0.1935], ["O", "2i", 0.0347, 0.5896, 0.1709], ["O", "2i", 0.194, 0.8137, 0.0996], ["O", "2i", 0.2187, 0.1602, 0.9447], ["O", "2i", 0.4484, 0.8961, 0.216], ["N", "2i", 0.1014, 0.9544, 0.7997], ["N", "2i", 0.2932, 0.3302, 0.3999], ["N", "2i", 0.3639, 0.4055, 0.2599], ["N", "2i", 0.3667, 0.1701, 0.277], ["N", "2i", 0.408, 0.3135, 0.1836], ["H", "2i", 0.0466, 0.7161, 0.9047], ["H", "2i", 0.1609, 0.1889, 0.6764], ["H", "2i", 0.1584, 0.6531, 0.6829], ["H", "2i", 0.1571, 0.2635, 0.8904], ["H", "2i", 0.2856, 0.8712, 0.4455], ["H", "2i", 0.3443, 0.1374, 0.8812], ["H", "2i", 0.3496, 0.8858, 0.1651], ["H", "2i", 0.423, 1.0022, 0.2208], ["H", "2i", 0.4229, 0.6151, 0.269], ["H", "2i", 0.4934, 0.6021, 0.0941]], "relaxed_in": "r²SCAN+rVV10", "starting_structure": "a measured one from the Crystallography Open Database"}, "ground_state": {"method": "r²SCAN+rVV10", "program": "dft", "energy_above_hull_meV_per_atom": 223, "band_gap_eV": 3.55, "magnetic_order": "none"}, "notes_on_the_results": {"notes": ["Spin–orbit coupling doesn't change the gap in r²SCAN on this structure, and so is taken not to change HSE06's.", "The remaining notes are on the crystal's structure and ground state.", "Its volume ends 6% smaller than in the measured structure from which it began. The calculation leaves out thermal and zero-point expansion."], "on_the_method": {"known_error": "In our tests on crystals other than halides to which it gave 4 to 6 eV, HSE06 missed 14 measured band gaps by 0.4 eV on average, nearly always too narrow, and 28 edges of absorption by as much, either way."}}, "run_times": {"this_property": ["HSE06 single point with band energies (55 atoms, 12 k-points, bands at 8 k-points): 58 s on 16 vCPUs (AMD EPYC).", "r²SCAN single point, 2 runs (55 atoms): 10 s (24 k-points) and 18 s (72 k-points) on 16 vCPUs (AMD EPYC).", "r²SCAN single point with band energies, 2 runs (55 atoms, 24 k-points): 20 s (bands at 52 k-points) and 28 s (bands at 78 k-points) on 16 vCPUs (AMD EPYC).", "r²SCAN+SOC single point with band energies (55 atoms, 24 k-points, with a search for the band edges over many further k-points): 38 s on 16 vCPUs (AMD EPYC).", "Together these used 46 vCPU-minutes.", "Of these, the runs added for a study of the band edges with spin–orbit coupling (methods run: r²SCAN, r²SCAN+SOC) used 30 vCPU-minutes.", "A calculation may also rest on runs that weren't added for it."]}}